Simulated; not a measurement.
{"formula": "Sr2Pd6BiSb", "space_group": "C2/m", "property": "Bader charges", "method": {"name": "r²SCAN, with Bader's analysis of the density", "program": "our DFT code", "known_error": "In our tests on over 100 crystals, our DFT code's and VASP's mean charges of an element differed by 0.01 e in the median, and by about 0.3 e at most, in perchlorates, where our DFT code's match a calculation with all the electrons."}, "notes": ["Sites are numbered by element in the order of the structure's list, and are given only where an element's atoms differ by 0.05 e or more.", "A Bader charge is not an oxidation state: in a salt it's usually smaller, and in an alloy it also counts how the atoms share the space.", "Our own script averages the atoms' charges, and gives any maximum of the density on a bond between two like atoms of a non-metal or metalloid to those atoms.", "Electrons between the atoms, as in an electride, count as an atom's unless the density has a maximum there.", "The values leave out spin–orbit coupling."], "values": {"mean_charges_e": {"Sr": 1.46, "Pd": -0.5, "Bi": -0.04, "Sb": 0.12}, "charges_of_unlike_sites_e": {"Pd1": -0.43, "Pd2": -0.54}, "mean_basin_volumes_Å3": {"Sr": 20.1, "Pd": 23.0, "Bi": 28.3, "Sb": 24.6}}, "structure": {"cell": {"a": 12.65, "b": 5.593, "c": 8.991, "beta": 133.4}, "sites": [["Sr", "4i", 0.2483, 0, 0.7784], ["Pd", "4i", 0.2515, 0, 0.411], ["Pd", "8j", 0.0045, 0.2509, 0.2598], ["Bi", "2a", 0, 0, 0], ["Sb", "2d", 0, 0.5, 0.5]], "relaxed_in": "r²SCAN", "starting_structure": "a calculated one from the Alexandria database"}, "ground_state": {"method": "r²SCAN", "program": "our DFT code", "energy_above_hull_meV_per_atom": 72, "magnetic_order": "none"}, "run_times": {"this_property": ["Our DFT code, r²SCAN single point with Bader charges (10 atoms, 384 k-points): 15 s on 16 vCPUs (AMD EPYC)."]}}